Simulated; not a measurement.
{"formula": "Sr3YFe2O9", "space_group": "P-3m1", "property": "optical response and colour of a metal", "method": {"name": "r²SCAN+U (U = 2.5 eV on Fe)", "program": "dft", "known_error": "In our tests on 21 metals, its reflectance near 633 nm missed the measured one by 4 percentage points in the median, but by 19 to 28 in copper, TiN and AuAl₂, and in an earlier test by 38 in VN."}, "notes": ["The spectrum is that of independent particles, without local fields or spin–orbit coupling. The free electrons' damping isn't calculated, but taken as 0.1 eV. The transitions between bands are smeared by 0.1 eV, and their lifetimes, which would smooth peaks and dips, are left out.", "A reflectance is a flat surface's at normal incidence, and the colour is that of its mirror reflection in daylight. They and ε are means over polarisations. The film is free-standing and has that mean ε, and the sunlight is AM1.5G. The sphere is far smaller than the wavelength, and a value for a range is a mean over photon energy. The dip is the lowest clear local minimum from 390 to 750 nm, and its place is only rough.", "These are the figures of the magnetic order that is given, and can change much with that order. The plasma energy and colour can be far off if the moments are false.", "The lowest plasmon is taken as the first energy at which ε₁ rises through zero with an ε₂ under 2, or under 5 if that zero is sharp.", "The remaining notes are on the crystal's structure and ground state.", "r²SCAN+U can choose the wrong magnetic order, or give one to a crystal that really has none."], "caution": "The crystal's structure or ground state is in some doubt; see the notes after the results.", "structure": {"cell": {"a": 5.587, "c": 6.997}, "sites": [["Sr", "1a", 0, 0, 0], ["Sr", "2d", "1/3", "2/3", 0.3046], ["Y", "1b", 0, 0, 0.5], ["Fe", "2d", "1/3", "2/3", 0.8387], ["O", "3e", 0.5, 0, 0], ["O", "6i", 0.1764, 0.8236, 0.6897]], "relaxed_in": "r²SCAN+U (U = 2.5 eV on Fe)", "starting_structure": "a calculated one from the Alexandria database"}, "values": {"unscreened_plasma_energy_of_free_electrons_eV": 2.23, "polarisation_of_plasmon_and_onset": "none, as they are those of the mean ε", "lowest_plasmon_eV": null, "interband_onset_eV": null, "reflectance_percent": {"450 nm": 22, "550 nm": 15, "633 nm": 16, "650 nm": 17}, "permittivity_at_633_nm": {"ε1": 2.8, "ε2": 3.0}, "dip_in_reflectance": {"wavelength_nm": 550, "reflectance_percent": 15}, "interband_ε2": {"0.5 eV": 14, "0.75 eV": 4.2, "1 eV": 4.6, "1.25 eV": 3.9, "1.5 eV": 3.4, "2 eV": 2.8, "3 eV": 5.5, "5 eV": 1.1}, "colour_CIELAB": {"L*": 46, "a*": 5, "b*": -12, "C*": 13}, "sunlight_absorbed_by_an_opaque_piece_percent": 74, "daylight_through_a_10_nm_film_percent": 75, "width_of_hyperbolic_range_eV": 0.0, "absorption_of_a_small_sphere_in_water_um2_per_um3": {"400 to 700 nm": 12, "700 to 1350 nm": 13}, "mean_interband_ε2_from_800_to_2500_nm": 5.0}, "ground_state": {"method": "r²SCAN+U", "program": "dft", "energy_above_hull_meV_per_atom": 77, "magnetic_order": "ferromagnetic"}, "notes_on_the_results": {"notes": ["The free electrons' plasma energy is 2.23 eV (2.2 across c and 2.3 along c). The mean ε₁ first rises through zero at 1.03 eV, but with an ε₂ of 5.0 that is too damped to count as a plasmon. The mean ε has no plasmon up to 24 eV.", "Up to 8 eV, the mean ε₂ of the transitions between bands has local peaks of 6.6 at 3.4 eV and 2.7 at 5.9 eV. It is already over 1 at 0.3 eV, the lowest energy that is looked at, so no onset is given.", "At 633 nm, depending on the polarisation, it reflects 14% across c and 19% along c, a contrast of 5 points.", "Between 0.5 and 5 eV, a small sphere of it in water absorbs with its most prominent peak at 4.00 eV, where its cross-section for each volume is 65 μm² per μm³ and ε is −0.37 + 3.1i for the polarisation that absorbs most. The sphere's plasmon needs ε₁ near −3.5 and a small ε₂.", "From 0.97 eV to 1.09 eV, ε₁ is negative for one polarisation and positive for another, and that is the widest of several such stretches. But to count as hyperbolic it has to be larger in size than ε₂ in both, and no such range is 0.05 eV wide. Within that stretch it comes nearest at 1.06 eV, where ε is 0.40 + 5.4i across c and −0.31 + 4.1i along c.", "The remaining notes are on the crystal's structure and ground state.", "The Fe ions lie on a symmetry axis and, by a rough count from the net moment, may have their d level partly filled, and no run started from a Jahn–Teller distortion that alternates from ion to ion. So r²SCAN+U could have missed a gap that needs such a distortion, or an order of the orbitals or charges.", "The crystal comes out as a metal with its U, which suits insulators: a U favours moments, and an order of charges or orbitals that would open a gap can be missed."]}, "run_times": {"this_property": ["r²SCAN+U single point with independent-particle optics (15 atoms, 1,152 k-points, 159 bands, k·p interpolation between the k-points, spin-polarised): 2.4 min on 16 vCPUs (AMD EPYC)."]}}